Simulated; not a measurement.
{"formula": "HoIr", "space_group": "Pm-3m", "property": "relaxed structure and ground state", "method": {"name": "r²SCAN", "program": "our DFT code", "spin_orbit_shift_from": {"band gap": "r²SCAN+SOC in VASP"}, "in_general": "The crystal is relaxed with density functional theory in our DFT code, a plane-wave PAW code, using r²SCAN, a meta-GGA functional, with spin. DFT starts from a learned potential's guess (PET-MAD or PET-OMat) where that lies near the starting structure, and from the starting structure too where the guess goes far. A few collinear magnetic orders are tried wherever a moment survives, and the relaxation keeps the starting symmetry unless such an order lowers it. All this is at 0 K, for perfectly ordered crystals, without zero-point energy, spin–orbit coupling, a Hubbard U or long-range dispersion forces.", "caveats": ["Holding 4f in the core leaves false steps in formation energy. Beyond La's own error against measurement, our sesquioxides in plain r²SCAN are bound too weakly by 0.4 eV for each Pr, 0.25 for Nd and 0.1 for Sm, and too strongly by up to 0.1 for Tb to Er and 0.2 for Tm.", "The steps are smaller in alloys. The energy above competing phases mostly cancels these steps. A frozen 4f shell overstates the lanthanides' contraction. In our r²SCAN tests against measured cells, insulators' volumes were typically 2% too large with Pr or Nd and 1 to 2% too small with Dy to Tm, against 0.5% too large with Y, La or Lu.", "Our PAW files hold the 4f electrons of Ho in the core, as those of a trivalent ion, so its 4f moments and levels are left out unless a method treats that shell by name."]}, "notes": ["Ho is calculated as trivalent, with its 4f electrons held in the core, so their moment and levels are left out. Its PAW file is pslibrary's, regenerated by Quantum ESPRESSO 7.5's atomic code with an added f projector that was set by agreement with VASP.", "Holding 4f in the core leaves false steps in formation energy. Beyond La's own error against measurement, our sesquioxides in plain r²SCAN are bound too weakly by 0.4 eV for each Pr, 0.25 for Nd and 0.1 for Sm, and too strongly by up to 0.1 for Tb to Er and 0.2 for Tm. Gd's and Lu's, with 4f in the valence, are 0.15 and 0.2 too weak on that scale. The steps are smaller in alloys. The energy above competing phases mostly cancels these steps. A frozen 4f shell overstates the lanthanides' contraction. In our r²SCAN tests against measured cells, insulators' volumes were typically 2% too large with Pr or Nd and 1 to 2% too small with Dy to Tm, against 0.5% too large with Y, La or Lu."], "values": {"volume_Å3_per_atom": 19.42, "density_g_per_cm3": 15.27, "band_gap_eV": 0.0, "band_gap_with_spin_orbit_eV": 0.0, "magnetic_order_without_4f_moments": "antiferromagnetic", "net_spin_moment_without_4f_moments_μB_per_formula_unit": 0.0, "largest_atomic_spin_moment_without_4f_moments_μB": 0.19}, "structure": {"cell": {"a": 3.387}, "sites": [["Ho", "1a", 0, 0, 0], ["Ir", "1b", 0.5, 0.5, 0.5]], "relaxed_in": "r²SCAN", "starting_structure": "a measured one from the Crystallography Open Database", "before_relaxation": {"space_group": "Pm-3m", "cell": {"a": 3.383}, "sites": [["Ho", "1a", 0, 0, 0], ["Ir", "1b", 0.5, 0.5, 0.5]]}}, "measured": ["Measured at an unlisted temperature: a = 3.383 Å (Acta Crystallographica 18, 837, 1965; COD 2310186). The relaxed volume is 0.4% larger."], "notes_on_the_results": {"notes": ["Relaxed HoIr: space group Pm-3m, 2 atoms in the primitive cell, 19.42 Å³ per atom, 15.27 g/cm³", "Neighbours: Ho has 8 Ir at 2.93 Å and 6 Ho at 3.39 Å. Ir has 8 Ho at 2.93 Å and 6 Ir at 3.39 Å.", "Formation energy: −0.973 eV per atom, from hcp Ho (space group P6_3/mmc) and fcc Ir (space group Fm-3m).", "Magnetism: undecided, since the lowest states are too close to rank with confidence. The results here are for one of them, which is antiferromagnetic, with no net moment. Spins are opposed in 1/3 of the Ir–Ir pairs at 3.39 Å and in 2/3 at 4.79 Å. The spins form alternating (100) layers, 3.4 Å apart. The moments within atomic spheres, whose radii are about 0.4 of each atom's shortest bond and so grow with it, are Ir ±0.19 μB. DFT often gives a metal weak moments that the real one lacks, so these may not be real. Ho's 4f moment is left out, since its 4f electrons are held in the core.", "This is the lowest state found from five collinear starts. On the structure relaxed from parallel spins, rougher runs with fewer k-points give the states these energies in meV per Ir, by the share of Ir–Ir pairs that are opposed: this order (1/3 at 3.39 Å), −1.0; parallel, 0; no moments, +6.9. With each relaxed and with the full k-points, this state lies 2.9 meV per Ir below parallel spins.", "This order strains the crystal by up to 1.0%, which is averaged out in the structure above.", "Band gap (r²SCAN): none, as the valence and conduction bands overlap, by at least 0.43 eV. The density of states at the Fermi level, averaged over about 0.1 eV, is 0.27 per eV per atom.", "Band gap in VASP's r²SCAN, with spin–orbit coupling: none, as the valence and conduction bands overlap by at least 0.39 eV. Without it there is none, as they overlap by at least 0.43 eV. The two overlaps come from different k-points, so a change in them needn't all be the coupling's. The coupling raises the density of states at the Fermi level by 0.03 per eV per atom, which would take the value in our DFT code's r²SCAN to 0.30.", "Spin moments in μB with the coupling (and without it, on the same k-mesh), started from the ground state's own along c: Ir 0.23 (0.27). Orbital moments aren't counted.", "In VASP's r²SCAN the coupling lowers the formation energy by 0.011 eV per atom, which would take the value in our DFT code's r²SCAN to −0.984."]}, "run_times": {"this_calculation": ["Our DFT code, r²SCAN single point, 9 runs: from 3 s (2 atoms, 256 k-points, spin-polarised) to 8 s (4 atoms, 1,024 k-points, spin-polarised, light settings) on 4 vCPUs (AMD EPYC), summing to 47 s.", "Our DFT code, r²SCAN relaxation, 4 runs (spin-polarised): from 7 s (2 atoms, 2,916 k-points, 4 steps) to 14 s (4 atoms, 486 k-points, 9 steps) on 4 vCPUs (AMD EPYC), summing to 41 s.", "Our DFT code, r²SCAN relaxation (4 atoms, 2,744 k-points, spin-polarised, 5 steps): 16 s on 16 vCPUs (AMD EPYC).", "Our DFT code, r²SCAN single point with band energies, 2 runs (4 atoms, 2,744 k-points, spin-polarised): 9 s (bands at 270 k-points) and 14 s (bands at 812 k-points) on 16 vCPUs (AMD EPYC).", "Our DFT code, r²SCAN single point with band energies, 2 runs (4 atoms, 2,744 k-points, spin-polarised): 16 s (bands at 58 k-points) and 17 s (bands at 40 k-points) on 4 vCPUs (AMD EPYC)."]}}